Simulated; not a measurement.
{"formula": "Sr2GeF8", "space_group": "C2/m", "property": "surface energy and band edges", "of": {"face": "(2 0 -1)", "termination": "F, with F at 0.28 Å and Sr at 1.65 Å beneath it as cut"}, "method": {"name": "r²SCAN on a slab, with HSE06 for the band edges that are marked so", "program": "dft", "known_error": "In our tests on ten faces, ionisation energies were on average 0.4 eV off in HSE06 and 0.8 in r²SCAN, and up to 1.1 and 1.7 too low (MgO), and seven faces' affinities 0.3 and 0.4 eV off on average, and up to 0.9 and 1.2; the surface energy is untested."}, "notes": ["The band edges are the crystal's own, and leave out the face's states in the gap.", "The cut breaks 9.7 Sr–F (2.43 to 2.49 Å) bonds per nm², for the two new faces together.", "The slab is bare and stoichiometric. A learned potential (PET-OMat) chose its cut and starting positions, from which r²SCAN relaxed it, with its middle held. A reconstruction may have been missed.", "The remaining notes are on the crystal's structure and ground state.", "The gap of a halide in r²SCAN is typically 25 to 35% too narrow, by our tests."], "caution": "Some of these results are doubtful; see the notes after them.", "values": {"surface_energy_J_per_m2": 0.44, "ionisation_energy_eV": 9.66, "electron_affinity_eV": 3.36, "ionisation_energy_hse06_eV": 10.75, "electron_affinity_hse06_eV": 3.04, "gap_at_face_eV": 5.53, "filled_surface_states_above_valence_top_eV": 0.77, "tensile_surface_stress_averaged_over_directions_N_per_m": 0.4, "outer_atoms_move_out_from_slab_middle_A": {"F": 0.07}}, "structure": {"cell": {"a": 9.854, "b": 7.479, "c": 4.677, "beta": 109.62}, "sites": [["Sr", "4i", 0.336, 0, 0.644], ["Ge", "2a", 0, 0, 0], ["F", "4i", 0.111, 0, 0.7727], ["F", "4i", 0.4069, 0, 0.1931], ["F", "8j", 0.1172, 0.1695, 0.242]], "relaxed_in": "r²SCAN", "starting_structure": "a calculated one from the Alexandria database", "slab": {"atoms": 55, "thickness_A": 19.6, "surface_cell": {"a": 6.68, "b": 6.68, "gamma": 111.9}}}, "ground_state": {"method": "r²SCAN", "program": "dft", "energy_above_hull_meV_per_atom": 22, "magnetic_order": "none"}, "notes_on_the_results": {"notes": ["The gap is wider than any in our tests, so the band edges may be off by more than in those."]}, "run_times": {"this_property": ["The learned potential PET-OMat, first guess at the structure, which DFT may not use (11 atoms): 8 s on 4 vCPUs (Intel Xeon).", "The learned potential PET-OMat, screening and relaxations of candidate slabs, 3 runs (at most 128 atoms): from 66 s (1 face) to 5.4 min (12 faces) on 16 vCPUs (AMD EPYC), summing to 7.7 min.", "r²SCAN relaxation in a fixed cell, 6 runs (cell with vacuum): from 9 s (33 atoms, 8 k-points, 5 steps) to 73 s (55 atoms, 8 k-points, 5 steps) on 16 vCPUs, summing to 2.6 min.", "r²SCAN single point, 5 runs (cell with vacuum): from 7 s (33 atoms, 15 k-points) to 26 s (55 atoms, 15 k-points) on 16 vCPUs, summing to 67 s.", "r²SCAN single point, 7 runs: from 8 s (11 atoms, 63 k-points) to 31 s (33 atoms, 9 k-points, cell with vacuum) on 4 vCPUs (Intel Xeon), summing to 2.0 min.", "r²SCAN single point with band energies, 3 runs (55 atoms, cell with vacuum): from 22 s (15 k-points, bands at 22 k-points) to 41 s (9 k-points, bands at 13 k-points) on 16 vCPUs, summing to 92 s.", "r²SCAN single point with band energies, 2 runs (11 atoms, bands at 1 k-point): 6 s (36 k-points) and 6 s (45 k-points) on 4 vCPUs (Intel Xeon).", "HSE06 single point with band energies (11 atoms, 36 k-points, bands at 1 k-point): 5 s on 16 vCPUs (AMD EPYC).", "HSE06 single point, 3 runs (33 atoms, cell with vacuum): from 14 s (6 k-points) to 32 s (4 k-points) on 16 vCPUs, summing to 62 s.", "Together these used 3.9 vCPU-hours.", "These runs were for 3 cuts of its faces together."]}}